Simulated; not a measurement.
{"formula": "Sr2TeS", "space_group": "P6_3/mmc", "property": "spin–orbit splittings at the band edges", "method": {"name": "r²SCAN with spin–orbit coupling", "program": "dft", "known_error": "In our tests on 11 semiconductors with no atom heavier than tellurium, r²SCAN's split-off energies were typically 5% under the measured ones (in Carrier and Wei, arXiv:cond-mat/0403409), while its gaps are usually too narrow, and its spin splittings have had only one test against measurement (Sakano et al., arXiv:1205.3005)."}, "notes": ["The bands, and so the gap, were made self-consistent with spin–orbit coupling, with no atom moved.", "The crystal has an inversion, which with time reversal keeps every level twofold, so no band's spins are split.", "The remaining notes are on the crystal's structure and ground state.", "The gap in r²SCAN+rVV10 is typically 20 to 30% too narrow, by our tests.", "With spin–orbit coupling a gap in r²SCAN+rVV10 is usually too narrow, so it needn't be nearer the real one than the gap without."], "structure": {"cell": {"a": 4.447, "c": 14.952}, "sites": [["Sr", "4f", "1/3", "2/3", 0.6119], ["Te", "2c", "1/3", "2/3", 0.25], ["S", "2a", 0, 0, 0]], "relaxed_in": "r²SCAN+rVV10", "starting_structure": "a calculated one from the Alexandria database"}, "values": {"r²SCAN_gap_without_the_coupling_eV": 2.0, "r²SCAN_gap_with_the_coupling_eV": 1.75, "valence_top_at": "Γ", "conduction_bottom_at": "M", "valence_spin_splitting_meV": 0, "valence_spin_splitting_coefficient_α_eV_Å": 0, "conduction_spin_splitting_meV": 0, "conduction_spin_splitting_coefficient_α_eV_Å": 0}, "ground_state": {"method": "r²SCAN+rVV10", "program": "dft", "energy_above_hull_meV_per_atom": 63, "magnetic_order": "none"}, "notes_on_the_results": {"notes": ["Without the coupling, neither edge is a threefold level that lies clear of the other bands, so no split-off energy is given."]}, "run_times": {"this_property": ["r²SCAN single point, 2 runs (8 atoms): 7 s (50 k-points) and 11 s (243 k-points) on 4 vCPUs (AMD EPYC).", "r²SCAN single point with band energies, 2 runs (8 atoms, 50 k-points): 7 s (bands at 19 k-points) and 14 s (bands at 45 k-points) on 4 vCPUs (AMD EPYC).", "r²SCAN+SOC single point with band energies (8 atoms, 50 k-points, with a search for the band edges over many further k-points): 7 s on 16 vCPUs (AMD EPYC).", "Together these used 4.5 vCPU-minutes."]}}